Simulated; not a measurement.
{"formula": "MgCu5Al2", "space_group": "P4/mmm", "property": "plasma frequency and Fermi velocity", "method": {"name": "r²SCAN", "program": "The DFT code and BoltzTraP2 26.3.1", "known_error": "In our tests on 28 metals, its plasma frequencies missed the measured ones by 13% in the median and were mostly too high, most of all in the magnets Fe and FeSn, at 1.7 and 2.6 times the measured."}, "notes": ["BoltzTraP2 interpolated the bands from 1224 irreducible k-points. The sums over the Fermi surface are at 300 K, without spin–orbit coupling. The plasma frequency is Drude's, unscreened. All electrons are taken to have one mean free path λ, which isn't calculated. Correlations that make electrons heavier are left out."], "structure": {"cell": {"a": 4.175, "c": 5.937}, "sites": [["Mg", "1a", 0, 0, 0], ["Cu", "1d", 0.5, 0.5, 0.5], ["Cu", "4i", 0, 0.5, 0.2631], ["Al", "1b", 0, 0, 0.5], ["Al", "1c", 0.5, 0.5, 0]], "relaxed_in": "r²SCAN", "starting_structure": "a calculated one from the Open Quantum Materials Database"}, "values": {"plasma_frequency_eV": 8.04, "rms_fermi_velocity_1e5_m_per_s": 11.7, "resistivity_times_mean_free_path_1e-16_ohm_m2": 8.99, "lowest_plasma_frequency_eV": 7.75, "highest_plasma_frequency_eV": 8.18, "resistivity_times_mean_free_path_along_best_axis_1e-16_ohm_m2": 8.65, "resistivity_times_mean_free_path_along_worst_axis_1e-16_ohm_m2": 9.76}, "ground_state": {"method": "r²SCAN", "program": "dft", "energy_above_hull_meV_per_atom": 60, "magnetic_order": "none"}, "notes_on_the_results": {"notes": ["The plasma frequency is 8.18 eV in the ab plane and 7.75 along c, with a root mean square of 8.04. On their own k-mesh, these sums have 0.23 states per eV and atom at the Fermi level.", "The resistivity times λ is 8.65 × 10⁻¹⁶ Ω m² in the ab plane and 9.76 along c, with a harmonic mean of 8.99."]}, "run_times": {"this_property": ["r²SCAN single point with band energies, 2 runs (8 atoms, 490 k-points): 16 s (bands at 84 k-points) and 19 s (bands at 189 k-points) on 4 vCPUs (AMD EPYC).", "r²SCAN single point with band energies, 5 runs (8 atoms, 490 k-points): from 6 s (bands at 320 k-points) to 16 s (bands at 1,224 k-points) on 16 vCPUs (AMD EPYC), summing to 52 s.", "BoltzTraP2, band interpolation and Boltzmann transport, 4 runs (8 atoms, 4 bands): from 10 s (189 irreducible k-points) to 23 s (1,224 irreducible k-points) on 4 vCPUs (AMD EPYC), summing to 59 s.", "Together these used 20 vCPU-minutes."]}}